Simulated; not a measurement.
{"formula": "BiInSe2", "space_group": "R3m", "property": "infrared spectrum", "method": {"name": "r²SCAN+rVV10, from the harmonic vibrations at Γ and the Born charges, with the response to a field in r²SCAN", "program": "dft", "known_error": "In our tests of r²SCAN on 200 measured infrared and Raman lines of 41 crystals, half of the frequencies were within 1.6% and nine in ten within 7%, soft ones worst, but no intensity was compared with a measurement."}, "notes": ["By symmetry, the optical modes are 3A1 + 3E, seen in both Raman and infrared spectra.", "Only a few kinds of bond are examined in naming a mode's motion, so it may also stretch others.", "The lines are at their harmonic, transverse frequencies. Stability away from Γ wasn't calculated. Intensities are areas, averaged over directions and for a mole of the formula as it's written. A relative one has the largest as 100. Brackets give the direction of the field that is absorbed. Only the main shares of the kinetic energy are given.", "r²SCAN can greatly overstate the polar distortion of a salt of Pb or Bi, and the frequencies and the static permittivity may then be well off.", "The remaining notes are on the crystal's structure and ground state.", "The ground state's two gaps alone don't show whether spin–orbit coupling has inverted the bands.", "Without spin–orbit coupling, the gap in r²SCAN+rVV10 of a compound of Pb, Bi or Po can be far wider than the real one, as it is in PbTe and Bi₂Te₃.", "With spin–orbit coupling a gap in r²SCAN+rVV10 is usually too narrow, unless the bands are inverted, so it needn't be nearer the real one than the gap without."], "caution": "Some of these results are doubtful; see the notes after them.", "values": {"infrared_active_lines": 6, "strongest_line_cm-1": 77, "its_intensity_km_per_mol": 1328, "total_intensity_km_per_mol": 1947, "highest_polar_longitudinal_frequency_cm-1": 165, "lines": [{"frequency_cm-1": 49, "symmetry": "E (⊥ c)", "relative_intensity": 2, "raman_active": true, "kinetic_energy": "In 64%, Bi 33%"}, {"frequency_cm-1": 71, "symmetry": "A1 (∥ c)", "relative_intensity": 27, "raman_active": true, "kinetic_energy": "In 67%, Se 31%"}, {"frequency_cm-1": 77, "symmetry": "E (⊥ c)", "relative_intensity": 100, "raman_active": true, "kinetic_energy": "Se 68%, Bi 21%", "motion": "stretches Bi–Se"}, {"frequency_cm-1": 126, "symmetry": "E (⊥ c)", "relative_intensity": 2, "raman_active": true, "kinetic_energy": "Se 97%"}, {"frequency_cm-1": 130, "symmetry": "A1 (∥ c)", "relative_intensity": 13, "raman_active": true, "kinetic_energy": "Se 69%, Bi 28%", "motion": "stretches Bi–Se"}, {"frequency_cm-1": 155, "symmetry": "A1 (∥ c)", "relative_intensity": 4, "raman_active": true, "kinetic_energy": "Se 67%, Bi 27%", "motion": "stretches Bi–Se"}]}, "structure": {"cell": {"a": 4.157, "c": 23.44}, "sites": [["Bi", "3a", 0, 0, 0], ["In", "3a", 0, 0, 0.1759], ["Se", "3a", 0, 0, 0.4023], ["Se", "3a", 0, 0, 0.5879]], "relaxed_in": "r²SCAN+rVV10", "starting_structure": "a calculated one from the Alexandria database"}, "ground_state": {"method": "r²SCAN+rVV10", "program": "dft", "energy_above_hull_meV_per_atom": 115, "magnetic_order": "none"}, "notes_on_the_results": {"notes": ["The Born charges, as means over directions and each element's atoms, are 5.65 for Bi, 2.62 for In and −4.14 for Se. A line's dipole needn't follow from the mean Born charges, since their principal values run from 3.69 to 6.63 for Bi and from 1.94 to 3.99 for In.", "Spin–orbit coupling more than halves the gap in r²SCAN+rVV10, so these values, which leave it out, may be far off.", "The remaining notes are on the crystal's structure and ground state.", "Another structure of this formula, one built by analogy with a form of TlBiSe₂, in space group R-3m, lies 26 meV per atom below the crystal."]}, "run_times": {"this_property": ["r²SCAN+rVV10 finite-difference Γ-point phonons with their ground state (4 atoms, 392 k-points): 29 s on 16 vCPUs (AMD EPYC).", "r²SCAN DFPT permittivity and Born charges with their ground state (4 atoms, 392 k-points, further k-points of its own for the field's response): 32 s on 16 vCPUs (AMD EPYC).", "Together these used 16 vCPU-minutes."]}}